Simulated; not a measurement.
{"formula": "Ag6IrF12", "space_group": "R-3", "property": "plasma frequency and Fermi velocity", "method": {"name": "r²SCAN", "program": "The DFT code and BoltzTraP2 26.3.1", "known_error": "In our tests on 28 metals, its plasma frequencies missed the measured ones by 13% in the median and were mostly too high, most of all in the magnets Fe and FeSn, at 1.7 and 2.6 times the measured."}, "notes": ["BoltzTraP2 interpolated the bands from 1136 irreducible k-points. The sums over the Fermi surface are at 300 K, without spin–orbit coupling. The plasma frequency is Drude's, unscreened. All electrons are taken to have one mean free path λ, which isn't calculated. Correlations that make electrons heavier are left out.", "These are the figures of the magnetic order that is given, and can change much with that order.", "The remaining notes are on the crystal's structure and ground state.", "Without a U, r²SCAN can turn an insulating oxide or halide with moments into a metal.", "The magnetic orders were compared without spin–orbit coupling, which is strong on Ir, and can change which is lowest.", "r²SCAN can give a metal moments that are too large, or that the real one lacks, and can choose the wrong order."], "caution": "The crystal's structure or ground state is in some doubt; see the notes after the results.", "structure": {"cell": {"a": 10.037, "c": 9.741}, "sites": [["Ag", "18f", 0.0386, 0.2497, 0.6487], ["Ir", "3a", 0, 0, 0], ["F", "18f", 0.0197, 0.2273, 0.395], ["F", "18f", 0.0559, 0.1841, 0.8932]], "relaxed_in": "r²SCAN", "starting_structure": "a calculated one from the Open Quantum Materials Database"}, "values": {"plasma_frequency_eV": 0.58, "rms_fermi_velocity_1e5_m_per_s": 0.73, "resistivity_times_mean_free_path_1e-16_ohm_m2": 114, "lowest_plasma_frequency_eV": 0.49, "highest_plasma_frequency_eV": 0.62, "resistivity_times_mean_free_path_along_best_axis_1e-16_ohm_m2": 101, "resistivity_times_mean_free_path_along_worst_axis_1e-16_ohm_m2": 151, "spin_polarisation_of_current_percent": -100}, "ground_state": {"method": "r²SCAN", "program": "dft", "energy_above_hull_meV_per_atom": 0, "magnetic_order": "ferromagnetic", "kind_of_order_is_decided_in_this_method": false}, "notes_on_the_results": {"notes": ["The plasma frequency is 0.62 eV in the ab plane and 0.49 along c, with a root mean square of 0.58.", "The resistivity times λ is 101 × 10⁻¹⁶ Ω m² in the ab plane and 151 along c, with a harmonic mean of 114.", "The mean plasma frequency is 0.00 eV for the majority spin and 0.58 eV for the minority spin, which add in squares. In these sums the two spins have 0.00 and 0.36 states per eV and atom. With one relaxation time, the current's spin polarisation is 100%, in favour of the minority spin.", "The remaining notes are on the crystal's structure and ground state.", "The magnetic order is undecided, since the lowest states are too close to rank with confidence.", "The Ir ions lie on a symmetry axis and, by a rough count from the net moment, may have their d level partly filled, and no run started from a Jahn–Teller distortion that alternates from ion to ion. So r²SCAN could have missed a gap that needs such a distortion, or an order of the orbitals or charges.", "Spin–orbit coupling takes the ground state's largest spin moment from 0.50 to 0.25 μB."]}, "run_times": {"this_property": ["r²SCAN single point with band energies, 9 runs (19 atoms, 324 k-points, spin-polarised): from 42 s (bands at 50 k-points) to 99 s (bands at 376 k-points) on 16 vCPUs (AMD EPYC), summing to 12 min.", "BoltzTraP2, band interpolation and Boltzmann transport, 4 runs (19 atoms, 11 bands): from 3 s (50 irreducible k-points) to 7 s (1,136 irreducible k-points) on 4 vCPUs (AMD EPYC), summing to 17 s.", "Together these used 3.2 vCPU-hours."]}}